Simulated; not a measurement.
{"formula": "RhPt2Zn8", "space_group": "Immm", "property": "relaxed structure and formation energy", "method": {"name": "r²SCAN", "program": "our DFT code", "known_error": "On alloys and other crystals with few anions or none in our tests, it missed measured formation enthalpies by 0.05 eV per atom and volumes by 1.5% on average. Its competing phases and elements may have used any of our builds. Put on one zero, their energies agreed within 0.13 meV per atom in nine of ten, but about one magnetic run in fifty ended in another state."}, "notes": ["A learned potential took the relaxation's first steps, and DFT finished it. No distortion of lower symmetry was looked for, except any that an order of spins or orbitals brings, so the crystal may be unstable against one.", "The values with spin–orbit coupling rest on a further run, with no atom moved. All the others leave it out. In our tests on six compounds, our DFT code and VASP differed by 0.01 eV per atom on average in the coupling's effect on the formation energy.", "The hull is built from a list of measured and predicted phases of these elements, in the same method. Most of those were relaxed by a learned potential and then loosely by DFT, which in a few left the potential's cell as it was.", "In our tests the cohesive energies of 22 transition metals missed by 0.4 eV per atom on average, and a compound carries its elements' errors in proportion.", "The states at the Fermi level are averaged over about 0.1 eV.", "A label such as Zn1 counts that element's sites, in the structure's order.", "The formation energy is relative to fcc Rh, fcc Pt and hcp Zn.", "Our list of phases has no other structure of this formula, so none was compared."], "values": {"formation_energy_eV_per_atom": -0.423, "energy_above_hull_meV_per_atom": 18, "cohesive_energy_eV_per_atom": 3.02, "band_gap_eV": 0.0, "states_at_fermi_level_per_eV_per_atom": 0.32, "unenhanced_sommerfeld_coefficient_mJ_per_K2_per_mol_of_atoms": 0.74, "density_g_per_cm3": 10.68, "volume_Å3_per_atom": 14.36, "magnetic_order": "none", "formation_energy_with_spin_orbit_eV_per_atom": -0.41, "band_gap_with_spin_orbit_eV": 0.0, "states_at_fermi_level_with_spin_orbit_per_eV_per_atom": 0.32, "dimensions_of_bonding": 3, "is_polar": false, "nearest_neighbours_Å": {"Rh–Zn": 2.57, "Pt–Zn": 2.6, "Zn–Zn": 2.62}, "neighbours": {"Rh": "12 Zn (4 at 2.57, 4 at 2.63 and 4 at 2.94 Å)", "Pt": "10 Zn at 2.60 to 2.66 Å", "Zn1": "7 Zn (4 at 2.62, 2 at 2.65 and 1 at 2.68 Å), 2 Pt at 2.66 Å and 2 Rh at 2.94 Å", "Zn2": "2 Rh at 2.63 Å, 2 Pt at 2.65 Å and 8 Zn (2 at 2.65, 2 at 2.74 and 4 at 2.88 Å)", "Zn3": "1 Rh at 2.57 Å, 3 Pt (2 at 2.60 and 1 at 2.61 Å) and 9 Zn at 2.62 to 3.22 Å"}, "shortest_distances_of_other_pairs_Å": {"Rh–Pt": 3.28}, "lowest_mixture_of_other_formulas": [{"formula": "PtZn3", "space_group": "I4/mmm", "share_of_atoms": 0.545, "formation_energy_eV_per_atom": -0.441, "structure_is_from": "the Materials Project"}, {"formula": "Rh2Zn5", "space_group": "Pbam", "share_of_atoms": 0.318, "formation_energy_eV_per_atom": -0.411, "structure_is_by_analogy": true}, {"formula": "PtZn2", "space_group": "Cmcm", "share_of_atoms": 0.136, "formation_energy_eV_per_atom": -0.512, "structure_is_from": "Alexandria"}], "energy_above_that_mixture_meV_per_atom": 18}, "structure": {"cell": {"a": 4.131, "b": 6.857, "c": 11.157}, "sites": [["Rh", "2a", 0, 0, 0], ["Pt", "4i", 0, 0, 0.2937], ["Zn", "4h", 0, 0.1954, 0.5], ["Zn", "4j", 0.5, 0, 0.1455], ["Zn", "8l", 0, 0.2926, 0.1444]], "relaxed_in": "r²SCAN", "before_relaxation": {"source": "a calculated one from the Alexandria database", "space_group": "Immm", "cell": {"a": 4.215, "b": 6.95, "c": 11.174}, "sites": [["Rh", "2a", 0, 0, 0], ["Pt", "4i", 0, 0, 0.2918], ["Zn", "4h", 0, 0.1933, 0.5], ["Zn", "4j", 0.5, 0, 0.1447], ["Zn", "8l", 0, 0.2956, 0.1439]]}}, "notes_on_the_results": {"notes": ["No lower state came from starting with parallel or opposed spins."]}, "run_times": {"relaxation_and_ground_state": ["The learned potential PET-MAD, first guess at the structure, which DFT may not use (11 atoms): 10 s on 4 vCPUs (AMD EPYC).", "Our DFT code, r²SCAN single point, 8 runs (11 atoms): from 11 s (288 k-points, light settings) to 22 s (288 k-points, spin-polarised, light settings) on 4 vCPUs (AMD EPYC), summing to 2.3 min.", "Our DFT code, r²SCAN single point, 4 runs (22 atoms, spin-polarised, light settings): from 16 s (144 k-points) to 24 s (160 k-points) on 16 vCPUs (AMD EPYC), summing to 85 s.", "Our DFT code, r²SCAN relaxation, 2 runs (11 atoms): 15 s (288 k-points, 6 steps) and 15 s (576 k-points, 5 steps) on 16 vCPUs (AMD EPYC).", "Our DFT code, r²SCAN single point with band energies (11 atoms, 300 k-points, bands at 233 k-points): 13 s on 16 vCPUs (AMD EPYC).", "Our DFT code, r²SCAN single point with density of states (11 atoms, 135 k-points, 1,080-point k-mesh for the density of states): 14 s on 16 vCPUs (AMD EPYC).", "Our DFT code, r²SCAN+SOC single point with density of states (11 atoms, 135 k-points, 1,080-point k-mesh for the density of states): 30 s on 16 vCPUs (AMD EPYC).", "Together these used 56 vCPU-minutes."]}}